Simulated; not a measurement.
{"formula": "CsRb2Br3", "space_group": "Immm", "property": "effective masses", "method": {"name": "r²SCAN+rVV10 without spin–orbit coupling or phonons, as the bare bands' conductivity masses, averaged over each edge's carriers at 300 K", "program": "The DFT code and BoltzTraP2 26.3.1", "known_error": "We have no test on bands as narrow as its holes', whose masses depend strongly on the functional, and whose real carriers often hop as small polarons, while in our tests the electrons' masses of 12 semiconductors were 8% off HSE06's."}, "notes": ["A carrier's mass is the harmonic mean over directions.", "The distance to the next band is the least at one k-point, among the states within 0.1 eV of the edge.", "The remaining notes are on the crystal's structure and ground state.", "The gap of a halide in r²SCAN+rVV10 is typically 25 to 35% too narrow, by our tests."], "values": {"electron_mass_mₑ": 0.39, "electron_masses_by_direction_mₑ": {"along a": 0.38, "along b": 0.39, "along c": 0.39}, "electron_density_of_states_mass_mₑ": 0.38, "effective_density_of_conduction_states_at_300_K_per_cm3": 5.9e+18, "conduction_bottom_at": "Γ", "distance_to_the_next_conduction_band_eV": 1.43, "hole_mass_mₑ": 3.1, "hole_masses_by_direction_mₑ": {"along b": 1.8, "along c": 4.6, "along a": 4.8}, "hole_density_of_states_mass_mₑ": 8.9, "effective_density_of_valence_states_at_300_K_per_cm3": 6.7e+20, "valence_top_at": "Γ", "distance_to_the_next_valence_band_eV": 0.0}, "structure": {"cell": {"a": 4.913, "b": 6.996, "c": 14.832}, "sites": [["Cs", "2a", 0, 0, 0], ["Rb", "4i", 0, 0, 0.3349], ["Br", "2d", 0.5, 0, 0.5], ["Br", "4j", 0.5, 0, 0.1759]], "relaxed_in": "r²SCAN+rVV10", "starting_structure": "a calculated one from the Alexandria database"}, "ground_state": {"method": "r²SCAN+rVV10", "program": "dft", "energy_above_hull_meV_per_atom": 22, "magnetic_order": "none"}, "run_times": {"this_property": ["r²SCAN+rVV10 single point with band energies, 2 runs (6 atoms, 48 k-points): 15 s (bands at 42 k-points) and 17 s (bands at 52 k-points) on 4 vCPUs (Intel Xeon).", "r²SCAN+rVV10 single point with band energies, 4 runs (6 atoms, 48 k-points): from 11 s (bands at 212 k-points) to 15 s (bands at 320 k-points) on 16 vCPUs (Intel Xeon), summing to 54 s.", "BoltzTraP2, band interpolation and Boltzmann transport (6 atoms, 9 bands, 540 irreducible k-points): 13 s on 4 vCPUs (AMD EPYC).", "Together these used 17 vCPU-minutes."]}}